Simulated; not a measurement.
{"formula": "BaSr2LaRh", "space_group": "P4/mmm", "property": "magnetic moments under pressure", "method": {"name": "r²SCAN, from cells of slightly less and more volume with the shape and atoms relaxed, at 0 K", "program": "dft", "known_error": "In our tests of r²SCAN on three strongly magnetic metals, the net moment's fall with pressure was within 12% of the measured one in two of them, but three times too small in YFe₂, and in 29 crystals whose d ln m/d ln V was 1 or more, another meta-GGA found no magnetic order in half, and typically differed by a factor of two in the rest."}, "caution": "Some of these results are doubtful; see the notes after them.", "structure": {"cell": {"a": 6.257, "c": 5.452}, "sites": [["Ba", "1a", 0, 0, 0], ["Sr", "2e", 0, 0.5, 0.5], ["La", "1c", 0.5, 0.5, 0], ["Rh", "1d", 0.5, 0.5, 0.5]], "relaxed_in": "r²SCAN", "starting_structure": "a calculated one from the Alexandria database"}, "values": {"log_moment_slope_with_log_volume": null, "hydrostatic_bulk_modulus_GPa": 20.0}, "ground_state": {"method": "r²SCAN", "program": "dft", "energy_above_hull_meV_per_atom": 109, "magnetic_order": "ferromagnetic"}, "notes_on_the_results": {"notes": ["With 2% less and more volume (steps of 0.02 in ln V), and the shape and atoms relaxed, in the same magnetic order, the pressure changes by +0.45 and −0.35 GPa, which is a bulk modulus of 20.0 GPa. Each 1% of volume changes a by 0.46% and c by 0.09%.", "The integral of the spin density's size, which is 0.21 μB per atom, changes by −14.96% when squeezed and by +30.29% when stretched. Those make no single slope, as where the spin state changes. The squeezed side alone gives a d ln m/d ln V of 7.48 and the stretched side 15.14, and neither counts as a result.", "Its elastic constants give a hydrostatic bulk modulus of 21.4 GPa instead, so the modulus and any slopes are rough.", "The remaining notes are on the crystal's structure and ground state.", "DFT often gives a metal weak moments that the real one lacks, so this one's may not be real."]}, "run_times": {"this_property": ["r²SCAN relaxation in a fixed cell, 7 runs (5 atoms, 384 k-points, spin-polarised, 1 step): 9 to 19 s each on 16 vCPUs, summing to 86 s."]}}